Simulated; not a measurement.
{"reaction": "Cr(nacnac)3 → Cr(nacnac)2 + nacnac", "what": "Loss of nacnac from tris(N,N'-dimethyl-2,4-pentanediiminato)chromium as a radical, in the gas", "ligands": {"nacnac": "N,N'-dimethyl-2,4-pentanediiminato"}, "about": "Each species is calculated as one uncharged molecule in vacuum, in its lowest form found, whatever its form in a real solid, liquid or vapour. Molecules are chosen to fill series, and some have never been made.", "series": ["Loss of nacnac from M(nacnac)3 as a radical, in the gas", "Loss of X from CrX3 as a radical, in the gas"], "method": {"program": "The DFT code, in Gaussian basis sets, with all electrons and scalar relativity (X2C).", "structures": "Shapes, conformers and spins were searched with the learned potential OrbMol-v2. The lowest few of each spin were then relaxed in PBE0-D3(BJ), which also gave the harmonic vibrations. That used x2c-TZVPPall on C and H, and the energies' basis on other atoms.", "energies": "Single points on those structures, each with a search for lower electronic states, in x2c-TZVPPall (quadruple zeta from K on) with added diffuse functions, and with no counterpoise correction. Open shells are unrestricted, and so is a singlet where that lowers it. Each species has the spin that is lowest in ωB97M-V, which is the main method. ωB97M(2) is a double hybrid. Its second-order term can fail badly for a partly filled d shell, above all in the first row.", "thermal_terms": "An ideal gas at 1 bar, of rigid rotors with PBE0-D3(BJ)'s unscaled harmonic vibrations. The entropy of modes under about 100 cm⁻¹ is damped by Grimme's formula. Only one conformer counts, so entropies and free energies of floppy molecules are rough. All the methods share these terms, and the spin–orbit shift.", "charges_and_bond_orders": "Intrinsic charges and spin populations come from the DFT code's own form of intrinsic atomic orbitals, and bond orders are Wiberg–Mayer indices in similar orbitals.", "spin_orbit_coupling": "Only degenerate radicals' first-order lowering is counted, from their PBE0 orbitals, or for a free atom from the DFT code's built-in PBE atom."}, "check_against_measurements": "This reaction counts as unchecked, as the check had too few cases like it. On 30 measured transition metals' bond enthalpies (nearly all to F, Cl or methyl, and none of them to Zr or Hf), ωB97M-V is off by a mean of 18 kJ/mol (4.8%), and passes the marks that were set beforehand.", "check_of_the_search": "Of 139 random reactions that were searched again, with 2.5 times the effort and other random starts, 0 of 263 species and 2 of 32 saddles came out over 4 kJ/mol lower. The largest fall in a barrier was 41 kJ/mol (13%). The reaction enthalpies moved by a mean of 0.1 kJ/mol (0.04%). That leaves out 1 whose repeat hadn't ended.", "products_less_reactants": {"enthalpy_at_298_K_kJ_per_mol": {"ωB97M-V": 296.6, "PBE0-D3(BJ)": 281.4, "r²SCAN-D4": 303.9, "ωB97M(2)": 320.9}, "agreement": "The 4 values agree on its sign. They span 39 kJ/mol, or 13% of ωB97M-V's.", "its_parts_kJ_per_mol": {"ωB97M-V electronic energy": 314.3, "spin–orbit shift": 0.0, "PBE0-D3(BJ) zero-point energy": -22.5, "heating to 298 K": 4.7}, "PBE0-D3(BJ)_entropy_at_298_K_J_per_mol_K": 257, "ωB97M-V_Gibbs_energy_at_1_bar_kJ_per_mol": {"298 K": 220, "500 K": 168, "700 K": 116}, "D3(BJ)_dispersion's_part_of_PBE0's_value_kJ_per_mol": 74.9}, "the_broken_bond_in_PBE0-D3(BJ)": {"ligand": "nacnac", "binds": "by 2 of its 2 possible donor atoms", "distances_Å": {"Cr–N": [2.119, 2.12]}, "sum_of_those_bonds'_orders": 0.79, "ligand's_intrinsic_charge_e": -0.49, "ligand's_Bader_charge_e": -0.61, "electronic_energy_to_part_the_unrelaxed_fragments_kJ_per_mol": 463, "their_relaxation_afterwards_kJ_per_mol": {"the rest": -118, "the ligand": -46}}, "repeat_with_ωB97M-V's_structures": {"reaction": {"enthalpy_at_298_K_kJ_per_mol": {"ωB97M-V": 301.5, "PBE0-D3(BJ)": 275.9, "r²SCAN-D4": 310.3, "ωB97M(2)": 328.6}, "change_from_the_first_kJ_per_mol": {"ωB97M-V electronic energy": 1.5, "zero-point energy": 3.1}}}, "ceilings_on_the_rate": {"method": "A rough ceiling, as no path was searched: the equilibrium constant, times the rate at which the two products would rejoin if every collision of hard spheres 5 Å across did so, and at most kT/h. A barrier to rejoining, a change of spin or the need to line up makes the real rate lower, perhaps by powers of ten. It's the forward rate alone, in the high-pressure limit, so a small molecule at a reactor's pressure can be far slower, and a surface far faster. The rates aren't checked against measurements, and an error of 10 kJ/mol changes one 8-fold at 300 °C. The methods share their entropies, whose error can be tenfold too, and isn't in the spread.", "200 °C": {"log10_of_the_rate_per_s": {"ωB97M-V": -9.7, "PBE0-D3(BJ)": -8.0, "r²SCAN-D4": -10.5, "ωB97M(2)": -12.4}, "spread_across_methods_in_powers_of_ten": 4.4, "in_ωB97M-V": {"set_by": "the products' parting", "ΔH_kJ_per_mol": 296, "log10_of_the_prefactor_of_exp(−ΔH/RT)_per_s": 23.0}}, "300 °C": {"log10_of_the_rate_per_s": {"ωB97M-V": -4.0, "PBE0-D3(BJ)": -2.6, "r²SCAN-D4": -4.7, "ωB97M(2)": -6.2}, "spread_across_methods_in_powers_of_ten": 3.6, "in_ωB97M-V": {"set_by": "the products' parting", "ΔH_kJ_per_mol": 295, "log10_of_the_prefactor_of_exp(−ΔH/RT)_per_s": 22.9}}, "400 °C": {"log10_of_the_rate_per_s": {"ωB97M-V": 0.0, "PBE0-D3(BJ)": 1.1, "r²SCAN-D4": -0.6, "ωB97M(2)": -1.9}, "spread_across_methods_in_powers_of_ten": 3.1, "in_ωB97M-V": {"set_by": "the products' parting", "ΔH_kJ_per_mol": 295, "log10_of_the_prefactor_of_exp(−ΔH/RT)_per_s": 22.8}}}, "species": [{"species": "Cr(nacnac)3", "name": "tris(N,N'-dimethyl-2,4-pentanediiminato)chromium", "formula": "C21H39CrN6", "spin": "quartet", "⟨S²⟩_in_ωB97M-V": 3.774, "spins_tried": ["doublet", "quartet"], "starts_relaxed": {"by the learned potential": 38, "by DFT, until clearly higher": 2}, "in_PBE0-D3(BJ)": {"bonds_to_the_centre": [{"ligand": "nacnac", "count": 1, "binds": "by 2 of its 2 possible donor atoms", "distances_Å": {"Cr–N": [2.119, 2.12]}, "sum_of_those_bonds'_orders": 0.79, "ligand's_intrinsic_charge_e": -0.49}, {"ligand": "nacnac", "count": 2, "binds": "by 2 of its 2 possible donor atoms", "distances_Å": {"Cr–N": [2.066, 2.078]}, "sum_of_those_bonds'_orders": 0.84, "ligand's_intrinsic_charge_e": -0.44}], "angles_degrees": {"N–Cr–N": [86, 87, 89, 92, 98, 175]}, "centre's_charge_e": {"intrinsic": 1.36, "Bader": 1.78}, "centre's_intrinsic_spin_population": 3.03, "dipole_moment_D": 0.05, "highest_filled_level_eV": -4.7, "orbital_gap_eV": 3.88, "zero_point_energy_kJ_per_mol": 1540.1, "entropy_at_298_K_J_per_mol_K": 826, "strongest_harmonic_infrared_bands_[cm⁻¹,km/mol]": [[1480, 192], [1546, 737], [1557, 228], [1580, 489], [1630, 775]], "atoms_Å": "Cr 0.000 0.000 0.000; C 0.532 -2.231 -3.850; C 0.648 -1.806 -2.409; N -0.057 -0.785 -1.968; C -0.820 -0.051 -2.962; C 1.546 -2.559 -1.640; C 1.898 -2.408 -0.292; C 2.883 -3.424 0.226; N 1.426 -1.481 0.515; C 1.809 -1.589 1.912; H 1.050 -3.172 -4.014; H 0.970 -1.483 -4.515; H -0.512 -2.349 -4.147; H -1.085 0.920 -2.560; H -1.745 -0.571 -3.238; H -0.250 0.117 -3.878; H 2.035 -3.369 -2.160; H 2.405 -4.108 0.932; H 3.708 -2.945 0.756; H 3.289 -4.015 -0.592; H 2.829 -1.225 2.090; H 1.130 -0.995 2.513; H 1.757 -2.617 2.277; C -3.376 -1.766 2.184; C -2.200 -0.901 1.825; N -1.398 -1.264 0.848; C -1.598 -2.562 0.239; C -2.028 0.264 2.587; C -0.868 1.045 2.668; C -0.812 2.049 3.785; N 0.164 0.911 1.861; C 1.394 1.585 2.226; H -3.976 -2.004 1.302; H -3.043 -2.718 2.606; H -4.008 -1.274 2.919; H -2.490 -2.584 -0.401; H -1.706 -3.359 0.982; H -0.743 -2.807 -0.386; H -2.804 0.485 3.307; H -1.783 2.145 4.265; H -0.087 1.752 4.547; H -0.502 3.028 3.411; H 1.329 2.667 2.078; H 1.671 1.398 3.269; H 2.204 1.217 1.601; C 2.239 3.649 -0.976; C 1.114 2.700 -0.672; N 1.314 1.403 -0.759; C 2.580 0.935 -1.282; C -0.113 3.281 -0.315; C -1.363 2.649 -0.300; C -2.565 3.544 -0.198; N -1.528 1.347 -0.413; C -2.870 0.860 -0.659; H 2.506 3.608 -2.035; H 1.957 4.672 -0.740; H 3.138 3.390 -0.412; H 2.515 -0.128 -1.496; H 3.399 1.076 -0.564; H 2.863 1.446 -2.208; H -0.119 4.356 -0.204; H -3.250 3.187 0.574; H -2.267 4.564 0.037; H -3.123 3.564 -1.138; H -3.504 0.934 0.230; H -2.825 -0.189 -0.942; H -3.361 1.401 -1.475"}}, {"species": "Cr(nacnac)2", "name": "bis(N,N'-dimethyl-2,4-pentanediiminato)chromium", "formula": "C14H26CrN4", "spin": "quintet", "⟨S²⟩_in_ωB97M-V": 6.014, "spins_tried": ["singlet", "triplet", "quintet"], "electronic_energies_of_other_low_spins_over_this_one_kJ_per_mol": {"triplet": {"ωB97M-V": 93.0, "PBE0-D3(BJ)": 58.6, "r²SCAN-D4": 16.1, "ωB97M(2)": 34.3}}, "starts_relaxed": {"by the learned potential": 46, "by DFT, until clearly higher": 4}, "in_PBE0-D3(BJ)": {"bonds_to_the_centre": [{"ligand": "nacnac", "count": 2, "binds": "by 2 of its 2 possible donor atoms", "distances_Å": {"Cr–N": [2.043, 2.043]}, "sum_of_those_bonds'_orders": 0.8, "ligand's_intrinsic_charge_e": -0.55}], "angles_degrees": {"N–Cr–N": [91, 99, 145]}, "centre's_charge_e": {"intrinsic": 1.1, "Bader": 1.39}, "centre's_intrinsic_spin_population": 3.91, "dipole_moment_D": 0.0, "highest_filled_level_eV": -4.11, "orbital_gap_eV": 3.49, "zero_point_energy_kJ_per_mol": 1021.2, "entropy_at_298_K_J_per_mol_K": 647, "strongest_harmonic_infrared_bands_[cm⁻¹,km/mol]": [[1431, 212], [1539, 735], [1586, 553], [1614, 518], [3004, 318]], "atoms_Å": "Cr 0.000 0.000 0.000; C -1.595 -0.086 4.102; C -1.390 0.271 2.656; N -0.379 -0.258 1.991; C 0.454 -1.221 2.685; C -2.318 1.163 2.103; C -2.403 1.632 0.786; C -3.487 2.638 0.510; N -1.604 1.250 -0.193; C -1.772 1.884 -1.487; H -1.793 -1.154 4.216; H -0.703 0.134 4.694; H -2.433 0.463 4.524; H 0.998 -0.784 3.531; H -0.125 -2.067 3.069; H 1.192 -1.620 1.990; H -3.067 1.540 2.784; H -3.061 3.593 0.192; H -4.090 2.813 1.398; H -4.143 2.301 -0.296; H -2.743 1.664 -1.947; H -0.999 1.524 -2.164; H -1.676 2.973 -1.429; C 0.783 -2.023 -3.830; C 0.990 -1.311 -2.522; N -0.057 -0.873 -1.846; C -1.374 -1.168 -2.377; C 2.318 -1.163 -2.103; C 2.804 -0.592 -0.920; C 4.300 -0.528 -0.781; N 2.039 -0.119 0.047; C 2.695 0.508 1.179; H 1.735 -2.278 -4.289; H 0.215 -2.946 -3.686; H 0.213 -1.408 -4.529; H -1.563 -0.684 -3.342; H -2.129 -0.813 -1.677; H -1.533 -2.243 -2.512; H 3.068 -1.540 -2.783; H 4.790 -0.998 -1.631; H 4.634 -1.026 0.132; H 4.642 0.508 -0.719; H 3.311 -0.192 1.756; H 3.339 1.339 0.875; H 1.938 0.911 1.851"}}, {"species": "nacnac", "name": "the neutral radical of the N,N'-dimethyl-2,4-pentanediiminato ligand", "formula": "C7H13N2", "smiles": "C[N]C(C)=CC(C)=NC", "spin": "doublet", "⟨S²⟩_in_ωB97M-V": 0.799}], "run_times": ["search over shapes, conformers and spins, with the learned potential OrbMol-v2, 3 runs (22 to 67 atoms): 84 to 618 s each on 4 vCPUs (AMD EPYC, Intel Xeon).", "PBE0-D3(BJ) relaxations and vibrations, in the DFT code (67 atoms): 195 s on one H200.", "single points in four functionals, with PBE0's charges and bond orders, in the DFT code (67 atoms): 60 s on one H200.", "PBE0-D3(BJ) relaxations and vibrations, in the DFT code (45 atoms): 14,841 s on 16 vCPUs (AMD EPYC).", "single points in four functionals, with PBE0's charges and bond orders, in the DFT code, 3 runs (45 atoms): 681 to 1,073 s each on 16 vCPUs (AMD EPYC, Intel Xeon).", "PBE0-D3(BJ) relaxations and vibrations, in the DFT code (22 atoms): 94 s on 8 vCPUs (AMD EPYC).", "single points in four functionals, with PBE0's charges and bond orders, in the DFT code, 2 runs (22 atoms): 58 to 114 s each on 8 vCPUs (AMD EPYC).", "PBE0-D3(BJ) single points of the two unrelaxed fragments, in the DFT code (45 atoms): 31 s on 32 vCPUs (Intel Xeon).", "ωB97M-V relaxation and vibrations, in the DFT code, with no result as it passed its time limit: 28,804 s on 32 vCPUs (Intel Xeon).", "ωB97M-V relaxation and vibrations, in the DFT code (67 atoms): 5,269 s on 60 vCPUs (AMD EPYC).", "single points in four functionals, with PBE0's charges and bond orders, in the DFT code (67 atoms): 59 s on one H100.", "ωB97M-V relaxation and vibrations, in the DFT code (45 atoms): 916 s on 32 vCPUs (AMD EPYC).", "ωB97M-V relaxation and vibrations, in the DFT code (22 atoms): 151 s on 16 vCPUs (AMD EPYC)."]}